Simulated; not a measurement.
{"formula": "HfZrTiNi3PdAs4", "space_group": "Pm", "property": "orbital make-up of the electronic states", "method": {"name": "r²SCAN, with Löwdin's projections of the states", "program": "our DFT code", "known_error": "In our tests on 61 crystals, our DFT code and VASP agreed within 0.05 eV on a centre and 1 point on a share nine times in ten, but another choice of orbitals often changes a share by 10 to 60% of itself, and typically moves a centre by 0.1 eV, or by 0.3 for an early metal's d and 0.7 for a metal's p."}, "notes": ["Our DFT code projects the states on free atoms' orbitals, made orthogonal by Löwdin's method, and our own script averages over energy, so counts and shares are approximate.", "A shell's centre is the mean energy of the middle 80% of its filled states, over all its element's atoms, and its marks are the means around their 10% and 90% points. Its count includes its share of the bonds, so a formally empty shell has one too.", "Energies are from the Fermi level, and states are counted down to −12 eV, or −17 for Hf 5d, Zr 4d, Ti 3d, As 4s and As 4p. A shell may have gaps between its marks, so its centre is a mean and needn't be a level. Weight in a distant band can pull a mark far out, and the centre too.", "Densities of states are of both spins, and are converged to about 5%, except beside narrow peaks and in dips. Those at the Fermi level are averaged over about 0.1 eV, so beside a steep edge they take in its tail.", "The rest of the states lies in shells that aren't named, such as most elements' outer s, or in no orbital, as between the atoms. Most metals' empty p shells aren't projected on, so their neighbours' counts and shares take in part of that weight.", "These states are calculated without spin–orbit coupling, which would split Hf 5d."], "structure": {"cell": {"a": 6.352, "b": 3.8, "c": 7.248, "beta": 90.81}, "sites": [["Hf", "1a", 0, 0, 0], ["Zr", "1b", 0.0689, 0.5, 0.6176], ["Ti", "1a", 0.5078, 0, 0.1341], ["Ni", "1a", 0.3887, 0, 0.7503], ["Ni", "1a", 0.9152, 0, 0.3632], ["Ni", "1b", 0.1649, 0.5, 0.2501], ["Pd", "1b", 0.6829, 0.5, 0.8717], ["As", "1a", 0.3044, 0, 0.4267], ["As", "1a", 0.7644, 0, 0.6623], ["As", "1b", 0.2952, 0.5, 0.9428], ["As", "1b", 0.7763, 0.5, 0.2185]], "relaxed_in": "r²SCAN", "starting_structure": "a calculated one from the Open Quantum Materials Database"}, "values": {"filled_shells": {"Hf 5d": {"electrons_per_atom": 3.2, "centre_eV": -3.3, "lower_mark_eV": null, "upper_mark_eV": -0.7}, "Zr 4d": {"electrons_per_atom": 3.1, "centre_eV": -3.09, "lower_mark_eV": -7.9, "upper_mark_eV": -0.8}, "Ti 3d": {"electrons_per_atom": 3.0, "centre_eV": -2.28, "lower_mark_eV": -6.2, "upper_mark_eV": -0.6}, "Ni 3d": {"electrons_per_atom": 8.9, "centre_eV": -2.29, "lower_mark_eV": -4.1, "upper_mark_eV": -1.0}, "Pd 4d": {"electrons_per_atom": 9.1, "centre_eV": -4.14, "lower_mark_eV": -5.9, "upper_mark_eV": -2.0}, "As 4s": {"electrons_per_atom": 1.6, "centre_eV": -12.22, "lower_mark_eV": -13.2, "upper_mark_eV": -8.0}, "As 4p": {"electrons_per_atom": 3.8, "centre_eV": -4.4, "lower_mark_eV": -6.6, "upper_mark_eV": -1.4}}, "states_at_the_fermi_level_per_eV_per_atom": 0.15, "mean_states_per_eV_per_atom_in_ranges_from_the_fermi_level": {"−1.5 to 0 eV": 0.63, "−0.3 to 0 eV": 0.18, "0 to 0.3 eV": 0.53, "0 to 1.5 eV": 0.6}, "shares_at_the_fermi_level_percent": {"Ni 3d": 28, "Ti 3d": 25, "As 4p": 15, "Zr 4d": 12, "Hf 5d": 11, "Pd 4d": 4, "As 4s": 1, "the rest": 4}, "states_at_the_fermi_level_per_eV_per_atom_of_its_element": {"Hf 5d": 0.17, "Zr 4d": 0.19, "Ti 3d": 0.4, "Ni 3d": 0.15, "Pd 4d": 0.057, "As 4s": 0.004, "As 4p": 0.061}}, "ground_state": {"method": "r²SCAN", "program": "our DFT code", "energy_above_hull_meV_per_atom": 29, "magnetic_order": "none"}, "notes_on_the_results": {"notes": ["Part of Hf 5d lies far down, among the s bands, which pull its lower mark down to −8.6 eV, so that isn't given as a value.", "Within 1.5 eV of the Fermi level the density of states, per eV and atom and averaged over about 0.1 eV, is highest (1.03) at −0.70 eV. Within 1.5 eV of the Fermi level it is lowest (0.14) at −0.05 eV."]}, "run_times": {"this_property": ["Our DFT code, r²SCAN single point with density of states (11 atoms, 270 k-points, 1,683-point k-mesh for the density of states): 1.8 min on 16 vCPUs (AMD EPYC)."]}}